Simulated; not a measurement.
{"material": "HfO2 with Si on 6.25% of the cation sites, as a (111) film at 0% biaxial strain", "series": ["Fluorite oxides with 2 Si on cation sites, in a cell of 32 formula units, as a (111) film at 0% strain: the host changes", "HfO2 with 2 X on cation sites, in a cell of 32 formula units, as a (111) film at 0% strain: the element X changes", "HfO2 with n Si on cation sites, in a cell of 32 formula units, as a (111) film at 0% strain: the number n changes", "HfO2 with 2 Si on cation sites, in a cell of 32 formula units, as a (111) film: the strain changes"], "method": "Plane-wave PAW DFT in our DFT code, with static nuclei, in a neutral periodic cell of 32 formula units, Hf30Si2O64. Structures were searched with the learned potential PET-MAD, which also proposed the steps, and relaxed on r²SCAN+rVV10's forces at the k-point (¼, ¼, ¼). Values in r²SCAN, PBEsol and LDA are each relaxed again in that functional, on its own lattice, and HSE06's are single points on the r²SCAN+rVV10 structures. Energies, gaps and charges are taken on four k-points that include Γ, after a search for lower electronic states, which also tries spin in the main method, and in the others if the gap is narrow. A gap is between the last filled and the first empty level there, a defect's included. The smooth cutoff is centred at 570 eV, or 510 eV in HSE06. The film is a bulk cell with no surfaces, whose plane is held at this strain from the same composition's stress-free polar phase (positive is tensile). It can stretch and shear out of that plane. The polar phase's long axis is a, its polar and spacer layers alternate along b, and its polar axis is c. Space groups are those of the pure oxides. The starting state was tested for a plateau by relaxing its atoms further, towards 0.001 eV/Å, and then its cell if they moved, and any fall of over 0.5 meV per formula unit was kept. The reversed states and any minimum on a route weren't tested so. The cations are in one fixed quasi-random arrangement. Coordinations are Hoppe's effective ones, with their weighted bond lengths. The dopants' and vacancies' sites aren't searched again in the reversed state, so it can differ in energy. Uniform reversal is a climbing elastic band on which the rows of anions along c are held in step, as is the ions' net shift along a and b. The atoms are otherwise free. A barrier is its top over the starting state. That top wasn't tested for a second unstable direction, so a lower way may lie beside it. The polarisation is half the charge that a reversal moves along c, by Berry phases. Those phases, and the images' and the reversed state's energies, are at (¼, ¼, ¼). The steepest slope is the field along c at which the band's own path would run downhill throughout. Nothing is relaxed in a field, so it only estimates the intrinsic coercive field. Real films switch by nuclei and moving walls, at lower fields. The free path holds no atoms, and its barrier depends on the cell's size. It was searched with PET-MAD, on which its way between the saddles rests. The other methods have only the saddle that is highest in the main one.", "known_errors": ["The checks against measurements give mean differences, for r²SCAN+rVV10 unless another method is named. Our marks were set beforehand. A value's is in brackets, and changes between compositions or stresses have to be within 50% of their size, with 80% going the right way.", "The polarisation by the tetragonal route, against spontaneous ones inferred from Y-doped HfO2 films: 12% off on 3 values (mark 20%). This met our marks.", "That polarisation, against √3 times the remanent one of (111) HfO2 films with Ce, Y or Zr: 2.1 times as large on 5 values (mark 20%); the changes are 46% off; 2 of 2 go the right way. This missed our marks. A remanent value counts only the part of a film that is polar and switches.", "The steepest slope of a uniform reversal's energy against its polarisation, on the route where it's least, against the coercive fields along c of (111) HfO2 films with Ce, Y or Zr: 7.7 times as large on 5 values (mark 50%). This missed our marks. Films switch by nuclei and moving walls.", "Barriers have no measured values. Other dopants weren't checked, nor the effects of vacancies or strain.", "VASP's r²SCAN+rVV10 differs by 4% on 22 barriers (of 74 meV per formula unit on average).", "In undoped crystals, on 24 barriers (of 106 meV per formula unit on average), the differences from the RPA are 5% for r²SCAN+rVV10, 7% for r²SCAN, 5% for PBEsol, 9% for LDA and 12% for HSE06.", "The free path is searched twice, the second time harder, and the lower sound one is kept. ", "Our DFT code warns that the Berry phases' mesh is coarse, but 2×2×4 k-points changed 15 polarisations by 0.3% at most.", "Another quasi-random arrangement of the dopants changed 48 uniform barriers by 11% on average, and 37 meV per formula unit at most."], "starting_state": {"r²SCAN+rVV10": {"a_b_c_A": [5.282, 4.98, 5.008], "angles_deg": [90.2, 90.0, 89.9], "volume_per_cation_site_A3": 32.94, "by_element": {"Si": {"coordination": 5.3, "bond_A": 1.799, "bader_charge_e": 3.3}, "Hf": {"coordination": 6.4, "bond_A": 2.114, "bader_charge_e": 2.73}, "O": {"coordination": 3.1, "bond_A": 2.079, "bader_charge_e": -1.38}}, "mean_anion_shifts_from_fluorite_A": {"tetragonal_along_a": 0.398, "polar_along_c": 0.221, "antipolar_along_c": 0.272}, "mean_stress_in_the_plane_GPa": -0.4}, "gap_eV": {"r²SCAN+rVV10": 4.93, "HSE06": 6.1}}, "uniform_reversal": {"by the tetragonal structure": {"motion": "The threefold oxygens go back through their fluorite sites, and the same layers end polar.", "barrier_meV_per_formula_unit": {"r²SCAN+rVV10": 28.4, "r²SCAN": 24.3, "PBEsol": 33.5, "LDA": 42.5, "HSE06": 22.8}, "polarisation_uC_per_cm2": {"r²SCAN+rVV10": 41.4, "r²SCAN": 38.2, "PBEsol": 42.5, "LDA": 46.9}, "steepest_slope_as_a_field_there_and_back_MV_per_cm": {"r²SCAN+rVV10": [10.6, 8.2], "r²SCAN": [10.0, 7.3], "PBEsol": [11.7, 9.7], "LDA": [13.1, 14.9]}, "reversed_state's_energy_meV_per_formula_unit": {"r²SCAN+rVV10": 15.6, "r²SCAN": 14.6, "PBEsol": 15.5, "LDA": 14.0}, "r²SCAN+rVV10": {"tetragonal_minimum": "a distorted one, in which only 53% of the Hf and Zr that could have eight bonds keep them", "note": "A structure on the way lies below both polar states, so they're only metastable against it.", "polarisation_normal_to_the_film_uC_per_cm2": 24.3, "anions'_mean_travel_against_the_cations_A": 0.446, "effective_charge_of_an_anion_over_that_travel_e": -1.91, "images": {"charge_switched_uC_per_cm2": [0.0, 6.1, 14.5, 19.8, 26.5, 34.8, 40.9, 46.3, 54.6, 62.7, 69.6, 76.9, 82.9], "energy_meV_per_formula_unit": [0.0, 10.3, 17.0, 15.6, 7.6, -5.2, -11.0, -4.5, 12.2, 25.3, 28.8, 23.0, 15.6], "largest_force_left_eV_per_A": 0.04}}, "top": {"r²SCAN+rVV10": {"a_b_c_A": [5.287, 5.014, 5.023], "angles_deg": [89.6, 89.7, 89.5], "volume_per_cation_site_A3": 33.28, "by_element": {"Si": {"coordination": 4.0, "bond_A": 1.699, "bader_charge_e": 3.29}, "Hf": {"coordination": 6.2, "bond_A": 2.108, "bader_charge_e": 2.73}, "O": {"coordination": 2.9, "bond_A": 2.057, "bader_charge_e": -1.38}}, "mean_anion_shifts_from_fluorite_A": {"tetragonal_along_a": 0.384, "polar_along_c": -0.154, "antipolar_along_c": -0.169}, "mean_stress_in_the_plane_GPa": 0.1}, "gap_eV": {"r²SCAN+rVV10": 4.83, "HSE06": 6.01}}}, "with the layers changing roles": {"motion": "The spacer layers turn polar as the polar ones turn into spacers. Halfway is the Pbcn structure, or the tetragonal one where the antipolar shift vanishes.", "barrier_meV_per_formula_unit": {"r²SCAN+rVV10": 40.0, "r²SCAN": 18.8, "PBEsol": 38.5, "LDA": 65.6, "HSE06": 12.8}, "HSE06_along_the_band": {"about": "The r²SCAN+rVV10 top is image 6, where the start is 0. HSE06 was run on each inner image whose r²SCAN+rVV10 energy over the start is positive and exceeds 80% of HSE06's at that top, and its highest counts as its top. Its own path wasn't relaxed.", "energy_by_image_meV_per_formula_unit": {"2": 7.9, "3": 12.8, "4": 12.6, "5": 10.8, "6": 10.4, "7": 10.7, "8": 12.5, "9": 12.8, "10": 7.9}}, "another_way": "In r²SCAN+rVV10 this band keeps an antipolar shift halfway, as the Pbcn structure does. A second band to the same state, begun by the tetragonal structure, has a barrier of 33.9 meV per formula unit. So this route's other values aren't for the lowest way to that state.", "polarisation_uC_per_cm2": {"r²SCAN+rVV10": 40.9, "r²SCAN": 37.7, "PBEsol": 41.8, "LDA": 45.5}, "steepest_slope_as_a_field_there_and_back_MV_per_cm": {"r²SCAN+rVV10": [9.1, 9.2], "r²SCAN": [5.7, 5.7], "PBEsol": [9.0, 9.3], "LDA": [13.5, 13.5]}, "reversed_state's_energy_meV_per_formula_unit": {"r²SCAN+rVV10": 0.0, "r²SCAN": 0.0, "PBEsol": 0.0, "LDA": 0.0}, "antipolar_shift_near_halfway_A": {"r²SCAN+rVV10": 0.3, "r²SCAN": 0.32, "PBEsol": 0.31, "LDA": 0.28}, "r²SCAN+rVV10": {"polarisation_normal_to_the_film_uC_per_cm2": 23.9, "anions'_mean_travel_against_the_cations_A": 0.442, "effective_charge_of_an_anion_over_that_travel_e": -1.9, "images": {"charge_switched_uC_per_cm2": [0.0, 7.5, 15.4, 22.6, 28.9, 34.9, 40.9, 46.9, 53.1, 59.3, 66.4, 74.3, 81.7], "energy_meV_per_formula_unit": [0.0, 6.9, 21.2, 33.0, 38.2, 39.8, 40.4, 39.8, 38.0, 32.8, 21.3, 6.9, 0.0], "largest_force_left_eV_per_A": 0.03}}, "top": {"r²SCAN+rVV10": {"a_b_c_A": [5.474, 4.921, 5.095], "angles_deg": [89.9, 86.9, 88.4], "volume_per_cation_site_A3": 34.24, "by_element": {"Si": {"coordination": 5.1, "bond_A": 1.786, "bader_charge_e": 3.31}, "Hf": {"coordination": 5.8, "bond_A": 2.08, "bader_charge_e": 2.73}, "O": {"coordination": 2.8, "bond_A": 2.048, "bader_charge_e": -1.38}}, "mean_anion_shifts_from_fluorite_A": {"tetragonal_along_a": 0.486, "polar_along_c": 0.0, "antipolar_along_c": 0.302}, "mean_stress_in_the_plane_GPa": -2.2}, "gap_eV": {"r²SCAN+rVV10": 5.36, "HSE06": 6.52}}}, "across the cation planes": {"motion": "The threefold oxygens go on through a plane of cations, by the Pbcm structure. That moves charge the opposite way to the other two routes.", "barrier_meV_per_formula_unit": {"r²SCAN+rVV10": 194.6, "r²SCAN": 204.4, "PBEsol": 195.3, "LDA": 195.1, "HSE06": 215.0}, "polarisation_uC_per_cm2": {"r²SCAN+rVV10": 81.0, "r²SCAN": 83.2, "PBEsol": 80.3, "LDA": 79.1}, "steepest_slope_as_a_field_there_and_back_MV_per_cm": {"r²SCAN+rVV10": [19.7, 20.5], "r²SCAN": [19.7, 20.3], "PBEsol": [20.3, 21.0], "LDA": [21.1, 22.5]}, "reversed_state's_energy_meV_per_formula_unit": {"r²SCAN+rVV10": 0.1, "r²SCAN": 0.1, "PBEsol": 0.2, "LDA": 0.2}, "r²SCAN+rVV10": {"polarisation_normal_to_the_film_uC_per_cm2": 47.5, "anions'_mean_travel_against_the_cations_A": 0.813, "effective_charge_of_an_anion_over_that_travel_e": -2.05, "images": {"charge_switched_uC_per_cm2": [0.0, 9.0, 22.7, 39.2, 59.9, 82.4, 105.9, 125.3, 140.4, 153.0, 162.1], "energy_meV_per_formula_unit": [0.0, 12.6, 64.4, 122.2, 175.5, 194.5, 172.5, 118.7, 62.9, 13.4, 0.1], "largest_force_left_eV_per_A": 0.04}}, "top": {"r²SCAN+rVV10": {"a_b_c_A": [5.281, 4.931, 5.016], "angles_deg": [90.7, 89.9, 90.5], "volume_per_cation_site_A3": 32.65, "by_element": {"Si": {"coordination": 3.9, "bond_A": 1.672, "bader_charge_e": 3.28}, "Hf": {"coordination": 6.2, "bond_A": 2.117, "bader_charge_e": 2.72}, "O": {"coordination": 2.8, "bond_A": 2.051, "bader_charge_e": -1.38}}, "mean_anion_shifts_from_fluorite_A": {"tetragonal_along_a": 0.372, "polar_along_c": 0.634, "antipolar_along_c": 0.632}, "mean_stress_in_the_plane_GPa": 2.0}, "gap_eV": {"r²SCAN+rVV10": 4.64, "HSE06": 5.68}}}}, "easiest_uniform_route": {"r²SCAN+rVV10": "by the tetragonal structure", "r²SCAN": "with the layers changing roles", "PBEsol": "by the tetragonal structure", "LDA": "by the tetragonal structure", "HSE06": "with the layers changing roles", "note": "r²SCAN+rVV10 counts the second band with the layers changing roles. The other methods have only the first bands."}, "lowest_free_path_found": {"search": "PET-MAD relaxed 14 paths, towards 3 reversed states. The one that was kept, by its r²SCAN+rVV10 top, began as the route by the tetragonal structure, taken as a moving front. It has 4 high summits in PET-MAD, of which r²SCAN+rVV10 refined 1. No path began from the second, lower band with the layers changing roles, which might have led to a lower one.", "barrier_meV_per_formula_unit": {"r²SCAN+rVV10": 20.6, "r²SCAN": 16.8, "PBEsol": 25.0, "LDA": 29.2}, "PET-MAD": {"deepest_well_on_the_way_under_both_polar_states_meV_per_formula_unit": 19}, "r²SCAN+rVV10": {"barrier_eV_per_cell": 0.66, "barrier_over_the_lowest_uniform_one": 0.73, "rows_of_oxygen_at_the_top": {"under a fifth of the way": 0, "on their way": 1, "over four fifths of the way": 7}}, "top": {"r²SCAN+rVV10": {"a_b_c_A": [5.278, 5.014, 5.021], "angles_deg": [89.6, 89.9, 89.6], "volume_per_cation_site_A3": 33.22, "by_element": {"Si": {"coordination": 4.0, "bond_A": 1.7, "bader_charge_e": 3.29}, "Hf": {"coordination": 6.3, "bond_A": 2.111, "bader_charge_e": 2.73}, "O": {"coordination": 2.9, "bond_A": 2.059, "bader_charge_e": -1.38}}, "mean_anion_shifts_from_fluorite_A": {"tetragonal_along_a": 0.388, "polar_along_c": -0.174, "antipolar_along_c": -0.199}, "mean_stress_in_the_plane_GPa": -0.3}, "gap_eV": {"r²SCAN+rVV10": 4.8, "HSE06": 5.98}}}, "changes": {"from": "HfO2 with Si on 6.25% of the cation sites, stress-free", "the barrier to uniform reversal by the tetragonal structure, in meV per formula unit": {"r²SCAN+rVV10": -4.6, "r²SCAN": -6.5, "PBEsol": -3.1, "LDA": 2.6, "HSE06": -5.7, "methods_agree_on_the_sign": "no"}, "the barrier to uniform reversal with the layers changing roles, in meV per formula unit": {"r²SCAN+rVV10": 1.8, "PBEsol": 0.4, "LDA": -3.7, "HSE06": 2.5, "methods_agree_on_the_sign": "no"}, "the barrier to uniform reversal across the cation planes, in meV per formula unit": {"r²SCAN+rVV10": 3.3, "r²SCAN": 3.4, "PBEsol": 3.3, "LDA": 22.7, "HSE06": -0.5, "methods_agree_on_the_sign": "too close to tell"}, "the barrier on the lowest free path found, in meV per formula unit": {"r²SCAN+rVV10": 8.7, "r²SCAN": 2.6, "PBEsol": 7.9, "LDA": 16.7, "HSE06": 3.3, "methods_agree_on_the_sign": "yes", "note": "The other case's record lists a doubt on this."}, "the polarisation that reverses by the tetragonal structure, in μC/cm²": {"r²SCAN+rVV10": -1.2, "r²SCAN": -1.1, "PBEsol": -1.1, "LDA": -0.2, "methods_agree_on_the_sign": "too close to tell"}, "the polarisation that reverses across the cation planes, in μC/cm²": {"r²SCAN+rVV10": 0.0, "r²SCAN": 0.0, "PBEsol": 0.1, "LDA": 0.1, "methods_agree_on_the_sign": "too close to tell"}}, "r²SCAN+rVV10_structure_at_the_top_by_the_tetragonal_structure": {"cell_A": [[10.573, 0.053, 0.012], [0.033, 10.029, 0.012], [0.033, 0.053, 10.045]], "fractional_positions": {"Si": "0.0015 0.9892 0.0155; 0.2551 0.5055 0.2743", "Hf": "0.9900 0.0098 0.5261; 0.0076 0.2371 0.2600; 0.0126 0.2344 0.7835; 0.9841 0.4924 0.0171; 0.9839 0.5039 0.5231; 0.0029 0.7509 0.2691; 0.0164 0.7433 0.7822; 0.2677 0.0079 0.2795; 0.2608 0.0022 0.7809; 0.2520 0.2589 0.0384; 0.2355 0.2540 0.5234; 0.2569 0.5026 0.7818; 0.2449 0.7428 0.0331; 0.2292 0.7429 0.5213; 0.4878 0.0065 0.0258; 0.4825 0.0066 0.5317; 0.5219 0.2430 0.2808; 0.5056 0.2481 0.7751; 0.4905 0.5143 0.0275; 0.4811 0.5016 0.5191; 0.5178 0.7479 0.2742; 0.5065 0.7425 0.7696; 0.7678 0.9945 0.2715; 0.7611 0.0110 0.7780; 0.7288 0.2479 0.0150; 0.7369 0.2403 0.5250; 0.7673 0.5008 0.2742; 0.7606 0.5107 0.7685; 0.7400 0.7438 0.0225; 0.7388 0.7470 0.5296", "O": "0.1676 0.1392 0.1709; 0.1032 0.1340 0.4086; 0.1416 0.1169 0.6604; 0.0954 0.0911 0.9232; 0.0816 0.3529 0.1094; 0.1788 0.3910 0.3637; 0.0745 0.3525 0.6174; 0.1665 0.3443 0.8685; 0.1639 0.6179 0.1850; 0.0791 0.6466 0.4242; 0.1393 0.6150 0.6636; 0.1104 0.6103 0.9188; 0.0775 0.8669 0.0989; 0.1670 0.8635 0.3617; 0.0751 0.8561 0.6200; 0.1793 0.8392 0.8591; 0.4061 0.1453 0.1519; 0.3558 0.1325 0.4082; 0.3878 0.1397 0.6562; 0.3496 0.1348 0.9077; 0.3213 0.4259 0.1405; 0.4245 0.3796 0.3754; 0.3259 0.3993 0.6238; 0.4099 0.3900 0.8841; 0.4076 0.6630 0.1339; 0.3295 0.6091 0.3822; 0.3871 0.6440 0.6376; 0.3565 0.6363 0.8953; 0.3268 0.9080 0.1133; 0.4191 0.8859 0.3741; 0.3219 0.9006 0.6155; 0.4248 0.8979 0.8660; 0.6592 0.1145 0.1490; 0.6079 0.1066 0.4046; 0.6388 0.1132 0.6546; 0.6012 0.1176 0.9004; 0.5747 0.3544 0.1131; 0.6780 0.3478 0.3613; 0.5722 0.3494 0.6108; 0.6636 0.3602 0.8587; 0.6501 0.6070 0.1404; 0.5978 0.6059 0.3906; 0.6373 0.6122 0.6425; 0.6056 0.6140 0.8916; 0.5870 0.8621 0.1223; 0.6719 0.8519 0.3705; 0.5778 0.8547 0.6190; 0.6739 0.8577 0.8690; 0.9292 0.0877 0.1313; 0.8558 0.1419 0.3859; 0.8911 0.1436 0.6456; 0.8501 0.1525 0.8901; 0.8366 0.3708 0.1212; 0.9296 0.3998 0.3592; 0.8176 0.4055 0.6034; 0.9178 0.4011 0.8529; 0.9042 0.6156 0.1498; 0.8446 0.6405 0.3941; 0.8902 0.6433 0.6495; 0.8595 0.6415 0.8963; 0.8363 0.8581 0.1409; 0.9240 0.9018 0.3710; 0.8270 0.9042 0.6171; 0.9283 0.9088 0.8884"}}, "run_times": ["tighter r²SCAN+rVV10 relaxations of the phases in our DFT code, 6 runs (96 atoms): 53 to 135 s each on 8 vCPUs (AMD EPYC, Intel Xeon).", "one route's r²SCAN+rVV10 relaxations and elastic bands in our DFT code, with starts and steps from PET-MAD, 5 runs (96 atoms): 761 to 2,393 s each on 8 vCPUs (AMD EPYC, Intel Xeon).", "a search for paths with PET-MAD, and its r²SCAN+rVV10 saddles in our DFT code, 2 runs (96 atoms): 1,186 to 1,512 s each on 16 vCPUs (AMD EPYC, Intel Xeon).", "r²SCAN+rVV10 single points in our DFT code, with a search for lower electronic states and Bader charges (96 atoms): 5,001 s on 8 vCPUs (Intel Xeon).", "the phases, bands and saddle relaxed again in r²SCAN, in our DFT code, with steps from PET-MAD (96 atoms): 5,302 s on 8 vCPUs (Intel Xeon).", "tighter r²SCAN relaxations of the phases in our DFT code (96 atoms): 737 s on 8 vCPUs (Intel Xeon).", "r²SCAN single points in our DFT code, with a search for lower electronic states (96 atoms): 1,323 s on 8 vCPUs (Intel Xeon).", "the phases, bands and saddle relaxed again in PBEsol, in our DFT code, with steps from PET-MAD (96 atoms): 2,850 s on 8 vCPUs (Intel Xeon).", "tighter PBEsol relaxations of the phases in our DFT code (96 atoms): 199 s on 8 vCPUs (Intel Xeon).", "PBEsol single points in our DFT code, with a search for lower electronic states (96 atoms): 261 s on 8 vCPUs (Intel Xeon).", "the phases, bands and saddle relaxed again in LDA, in our DFT code, with steps from PET-MAD (96 atoms): 1,910 s on 8 vCPUs (AMD EPYC).", "tighter LDA relaxations of the phases in our DFT code (96 atoms): 864 s on 8 vCPUs (Intel Xeon).", "LDA single points in our DFT code, with a search for lower electronic states (96 atoms): 248 s on 8 vCPUs (Intel Xeon).", "HSE06 single points in our DFT code, with a search for lower electronic states (96 atoms): 3,135 s on 16 vCPUs (Intel Xeon).", "r²SCAN+rVV10 single points in our DFT code, with a search for lower electronic states and Berry phases (96 atoms): 3,734 s on 8 vCPUs (Intel Xeon).", "r²SCAN single points in our DFT code, with a search for lower electronic states and Berry phases (96 atoms): 5,481 s on 8 vCPUs (Intel Xeon).", "PBEsol single points in our DFT code, with a search for lower electronic states and Berry phases (96 atoms): 612 s on 8 vCPUs (AMD EPYC).", "LDA single points in our DFT code, with a search for lower electronic states and Berry phases (96 atoms): 1,103 s on 8 vCPUs (Intel Xeon).", "r²SCAN+rVV10 single points in our DFT code, with a search for lower electronic states (96 atoms): 334 s on 8 vCPUs (Intel Xeon).", "HSE06 single points in our DFT code, with a search for lower electronic states, 2 runs (96 atoms): 14 to 77 s each on one H100."]}